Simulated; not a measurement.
{"formula": "V4Ru3Pt2", "space_group": "C2/m", "property": "magnetic moments under pressure", "method": {"name": "r²SCAN, from cells of slightly less and more volume with the shape and atoms relaxed, at 0 K", "program": "dft", "known_error": "In our tests of r²SCAN on three strongly magnetic metals, the net moment's fall with pressure was within 12% of the measured one in two of them, but three times too small in YFe₂, and in 29 crystals whose d ln m/d ln V was 1 or more, another meta-GGA found no magnetic order in half, and typically differed by a factor of two in the rest."}, "notes": ["The values leave out spin–orbit coupling.", "The remaining notes are on the crystal's structure and ground state.", "r²SCAN can give a metal moments that are too large, or that the real one lacks, and can choose the wrong order."], "structure": {"cell": {"a": 8.358, "b": 3.876, "c": 7.946, "beta": 104.4}, "sites": [["V", "4i", 0.0105, 0, 0.3443], ["V", "4i", 0.3385, 0, 0.1127], ["Ru", "2a", 0, 0, 0], ["Ru", "4i", 0.3367, 0, 0.4348], ["Pt", "4i", 0.3326, 0, 0.7794]], "relaxed_in": "r²SCAN", "starting_structure": "a calculated one from the Alexandria database"}, "values": {"log_moment_slope_with_log_volume": 6.44, "hydrostatic_bulk_modulus_GPa": 245}, "ground_state": {"method": "r²SCAN", "program": "dft", "energy_above_hull_meV_per_atom": 137, "magnetic_order": "ferromagnetic"}, "notes_on_the_results": {"notes": ["With 2% less and more volume (steps of 0.02 in ln V), and the shape and atoms relaxed, in the same magnetic order, the pressure changes by +5.15 and −4.65 GPa, which is a bulk modulus of 245 GPa. Each 1% of volume changes a by 0.23%, b by 0.48% and c by 0.22%, and the angles too.", "The integral of the spin density's size, which is 0.41 μB per atom, changes by −12.69% when squeezed and by +13.07% when stretched, so d ln m/d ln V is 6.44. The net moment changes by −0.154 and +0.145 μB per formula unit."]}, "run_times": {"this_property": ["r²SCAN relaxation in a fixed cell, 9 runs (9 atoms, 768 k-points, spin-polarised): from 38 s to 2.5 min (both of those: 4 steps) on 16 vCPUs, summing to 13 min."]}}